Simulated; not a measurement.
{"formula": "Rb2BaSnSb2", "space_group": "Pmc2_1", "property": "electric field gradients and quadrupole couplings", "method": {"name": "r²SCAN+rVV10", "program": "dft", "known_error": "In our tests on 74 crystals, 83 quadrupole couplings of various elements lay typically 10% from the measured ones, and within 25% four times in five, though small ones can be far off."}, "notes": ["The gradients are for atoms at rest. Vzz is the tensor's principal value of largest size. A coupling is the size of eQVzz/h, for the isotope's tabulated quadrupole moment Q (Stone, IAEA, INDC(NDS)-0833, 2021). A site's number counts its element's sites in the structure's order.", "Spin–orbit coupling is left out, which can move the gradients at and beside Sn and Sb. In our tests it moved some heavy elements' by next to nothing, and Bi's in Bi₂Se₃ by over half.", "The remaining notes are on the crystal's structure and ground state.", "With spin–orbit coupling a gap in r²SCAN+rVV10 is usually too narrow, so it needn't be nearer the real one than the gap without."], "caution": "Some of these results are doubtful; see the notes after them.", "structure": {"cell": {"a": 4.697, "b": 10.039, "c": 10.033}, "sites": [["Rb", "2a", 0, 0.1951, 0], ["Rb", "2b", 0.5, 0.0857, 0.3205], ["Ba", "2a", 0, 0.4438, 0.4331], ["Sn", "2b", 0.5, 0.2901, 0.7339], ["Sb", "2a", 0, 0.1506, 0.6048], ["Sb", "2b", 0.5, 0.4327, 0.161]], "relaxed_in": "r²SCAN+rVV10", "starting_structure": "a calculated one from the Alexandria database"}, "values": {"sites": {"Rb1": {"Vzz_1e21_V_per_m2": -1.89, "asymmetry": 0.5, "isotope": "87Rb", "quadrupole_coupling_size_MHz": 6.11, "highest_NQR_line_MHz": 3.18}, "Rb2": {"Vzz_1e21_V_per_m2": 3.54, "asymmetry": 0.85, "isotope": "87Rb", "quadrupole_coupling_size_MHz": 11.4, "highest_NQR_line_MHz": 6.36}, "Ba": {"Vzz_1e21_V_per_m2": 12.6, "asymmetry": 0.26, "isotope": "137Ba", "quadrupole_coupling_size_MHz": 72.1, "highest_NQR_line_MHz": 36.4}, "Sn": {"Vzz_1e21_V_per_m2": -14.4, "asymmetry": 0.26}, "Sb1": {"Vzz_1e21_V_per_m2": -27.3, "asymmetry": 0.59, "Vzz_axis": "at 89° to its shortest bond (to Sn)", "isotope": "121Sb", "quadrupole_coupling_size_MHz": 359, "highest_NQR_line_MHz": 101}, "Sb2": {"Vzz_1e21_V_per_m2": 31.8, "asymmetry": 0.17, "Vzz_axis": "towards a neighbouring Sn", "isotope": "121Sb", "quadrupole_coupling_size_MHz": 417, "highest_NQR_line_MHz": 125}}}, "ground_state": {"method": "r²SCAN+rVV10", "program": "dft", "energy_above_hull_meV_per_atom": 21, "magnetic_order": "none"}, "notes_on_the_results": {"notes": ["By Löwdin's projections, Sb1's p orbital along the axis of Vzz holds 1.58 electrons, and the two across it 1.21 each on average; Sb2's p orbital along the axis of Vzz holds 1.11 electrons, and the two across it 1.45 each on average. These counts move charge from anions to cations, so they compare only between sites with like neighbours, and to about 0.03 electron. In our tests such counts followed large changes of a gradient, but not always those of about 10%.", "Where the asymmetry is near 1, Vzz's sign and axis say little.", "The remaining notes are on the crystal's structure and ground state.", "In r²SCAN+rVV10, a gap as narrow as this crystal's is often half the real one, or less."]}, "run_times": {"this_property": ["r²SCAN+rVV10 single point with electric field gradients (12 atoms, 84 k-points): 88 s on 4 vCPUs (Intel Xeon).", "r²SCAN+rVV10 single point (12 atoms, 84 k-points): 88 s on 4 vCPUs (Intel Xeon).", "Together these used 12 vCPU-minutes."]}}